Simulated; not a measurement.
{"material": "amorphous Ge₀.₆Ba₀.₄O₁.₆ on 4H-SiC", "family": "amorphous insulators on GaN and silicon carbide", "design": {"channel": "4H-SiC", "host": "Ge", "guest": "Ba", "share": 0.4, "nitrogen": 0}, "what": "one periodic stack of amorphous Ge₀.₆Ba₀.₄O₁.₆ and 4H-SiC(0001), with two interfaces", "formula": "Ba15C120Ge23H24O73Si120", "method": "Quenched from the melt with the learned potential PET-MAD, and partly relaxed in r²SCAN with the channel's inner planes held. The barriers use this stack's line-up, HSE06 edges for the channel, and dielectric-dependent PBE0 edges for the vibrating glass. The channel is two mirrored halves, whose backs are capped with hydrogen and face each other across a gap.", "check_against_measurements": {"summary": "Barriers for holes were compared with 18 photoemission values from three groups, mostly of simple oxides on GaN. A change of insulator within one group's values was 0.63 eV off, against 1.03 eV for predicting no change, but among the metal oxides alone it was hardly better than predicting no change. Barriers for electrons failed the same check (1.6 eV off, no better than no change), and oxynitrides, the interface's own dipole and the other properties are unchecked.", "properties": {"barrier for holes": {"bar": "missed, with an error in a change of 0.63 eV, where 0.5 was allowed and predicting no change gives 1.03", "least_change_taken_as_resolved": "0.65 eV"}}, "failed": {"barrier for electrons": "an error in a change of 1.63 eV, against a bar of 0.50 and 1.60 for predicting no change"}}, "known_limit": "Against 12 measured cases on GaN and SiC, ten of this method's conduction edges were within about 0.8 eV, as often high as low. MgO's was about 3 eV too low, and that of an oxide of Al and Ti 1.5 eV too high. So a change in the barrier for electrons between insulators was no better than predicting none.", "caveats": ["By our own rule, a cell is partly crystallised if its cations' strongest Bragg peak is over half a perfect crystal's. Glassy ones have 0.15 to 0.4 of it, and some lie between.", "The hybrid's gaps of these glasses can miss those of real films by about 2 eV either way. Silica's is 9.9 eV against a measured 8.9 (Afanas'ev and Stesmans, 2000), and MgO's barriers on GaN are 2.3 eV for holes and 0.1 for electrons, against a measured 1.2 and 2.8 (Supardan and colleagues, 2019)."], "quench_ps": 13.8, "partly_crystallised": false, "strongest_bragg_peak_of_the_cations": 0.181, "barriers_ev": {"electrons": -0.104, "holes": 3.025}, "r2scan_gap_at_one_k_point_ev": 1.842, "largest_force_left_ev_angstrom": 0.172, "structure_from_learned_potential": {"lattice_angstrom": [[9.228, 5.328, 0.0], [-9.228, 5.328, 0.0], [0.0, 0.0, 47.908]], "sites_fractional": [["Si", 0.9975, 0.5024, 0.5713], ["Si", 0.1619, 0.8345, 0.5728], ["Si", 0.9966, 0.0028, 0.5709], ["Si", 0.1663, 0.3369, 0.57], ["Si", 0.3262, 0.6705, 0.5708], ["Si", 0.3264, 0.1668, 0.5722], ["Si", 0.4949, 0.5118, 0.574], ["Si", 0.6714, 0.8452, 0.5733], ["Si", 0.5012, 0.0093, 0.5742], ["Si", 0.6598, 0.3326, 0.5712], ["Si", 0.8296, 0.6622, 0.5741], ["Si", 0.833, 0.1718, 0.5705], ["C", 0.1621, 0.6692, 0.5579], ["C", 0.3326, 0.0032, 0.5597], ["C", 0.1632, 0.1676, 0.5578], ["C", 0.3317, 0.5058, 0.5583], ["C", 0.4994, 0.8388, 0.5606], ["C", 0.4941, 0.34, 0.5605], ["C", 0.6662, 0.672, 0.561], ["C", 0.8335, 0.0055, 0.5579], ["C", 0.6651, 0.1697, 0.5582], ["C", 0.8289, 0.4993, 0.5586], ["C", 0.9934, 0.8332, 0.5597], ["C", 0.9999, 0.3373, 0.5582], ["Si", 0.1658, 0.6672, 0.5192], ["Si", 0.3335, 0.0005, 0.5202], ["Si", 0.166, 0.1662, 0.519], ["Si", 0.3336, 0.5011, 0.5192], ["Si", 0.5001, 0.8349, 0.5203], ["Si", 0.4988, 0.335, 0.5202], ["Si", 0.6667, 0.6675, 0.5205], ["Si", 0.8333, 0.0005, 0.5191], ["Si", 0.666, 0.1668, 0.5193], ["Si", 0.8327, 0.5001, 0.5196], ["Si", 0.9984, 0.8328, 0.52], ["Si", 0.9999, 0.3341, 0.5191], ["C", 0.1667, 0.5, 0.5064], ["C", 0.3333, 0.8333, 0.5064], ["C", 0.1667, 1.0, 0.5064], ["C", 0.3333, 0.3333, 0.5064], ["C", 0.5, 0.6667, 0.5064], ["C", 0.5, 0.1667, 0.5064], ["C", 0.6667, 0.5, 0.5064], ["C", 0.8333, 0.8333, 0.5064], ["C", 0.6667, 1.0, 0.5064], ["C", 0.8333, 0.3333, 0.5064], ["C", 0.0, 0.6667, 0.5064], ["C", 0.0, 0.1667, 0.5064], ["Si", 0.1667, 0.5, 0.4669], ["Si", 0.3333, 0.8333, 0.4669], ["Si", 0.1667, 1.0, 0.4669], ["Si", 0.3333, 0.3333, 0.4669], ["Si", 0.5, 0.6667, 0.4669], ["Si", 0.5, 0.1667, 0.4669], ["Si", 0.6667, 0.5, 0.4669], ["Si", 0.8333, 0.8333, 0.4669], ["Si", 0.6667, 1.0, 0.4669], ["Si", 0.8333, 0.3333, 0.4669], ["Si", 0.0, 0.6667, 0.4669], ["Si", 0.0, 0.1667, 0.4669], ["C", 0.1667, 0.6667, 0.4537], ["C", 0.3333, 0.0, 0.4537], ["C", 0.1667, 0.1667, 0.4537], ["C", 0.3333, 0.5, 0.4537], ["C", 0.5, 0.8333, 0.4537], ["C", 0.5, 0.3333, 0.4537], ["C", 0.6667, 0.6667, 0.4537], ["C", 0.8333, 0.0, 0.4537], ["C", 0.6667, 0.1667, 0.4537], ["C", 0.8333, 0.5, 0.4537], ["C", 0.0, 0.8333, 0.4537], ["C", 0.0, 0.3333, 0.4537], ["Si", 0.1667, 0.6667, 0.4143], ["Si", 0.3333, 0.0, 0.4143], ["Si", 0.1667, 0.1667, 0.4143], ["Si", 0.3333, 0.5, 0.4143], ["Si", 0.5, 0.8333, 0.4143], ["Si", 0.5, 0.3333, 0.4143], ["Si", 0.6667, 0.6667, 0.4143], ["Si", 0.8333, 0.0, 0.4143], ["Si", 0.6667, 0.1667, 0.4143], ["Si", 0.8333, 0.5, 0.4143], ["Si", 0.0, 0.8333, 0.4143], ["Si", 0.0, 0.3333, 0.4143], ["C", 1.0, 0.5, 0.4013], ["C", 0.1667, 0.8333, 0.4013], ["C", 0.0, 0.0, 0.4013], ["C", 0.1667, 0.3333, 0.4013], ["C", 0.3333, 0.6667, 0.4013], ["C", 0.3333, 0.1667, 0.4013], ["C", 0.5, 0.5, 0.4013], ["C", 0.6667, 0.8333, 0.4013], ["C", 0.5, 1.0, 0.4013], ["C", 0.6667, 0.3333, 0.4013], ["C", 0.8333, 0.6667, 0.4013], ["C", 0.8333, 0.1667, 0.4013], ["Si", 1.0, 0.5, 0.3618], ["Si", 0.1667, 0.8333, 0.3618], ["Si", 0.0, 0.0, 0.3618], ["Si", 0.1667, 0.3333, 0.3618], ["Si", 0.3333, 0.6667, 0.3618], ["Si", 0.3333, 0.1667, 0.3618], ["Si", 0.5, 0.5, 0.3618], ["Si", 0.6667, 0.8333, 0.3618], ["Si", 0.5, 1.0, 0.3618], ["Si", 0.6667, 0.3333, 0.3618], ["Si", 0.8333, 0.6667, 0.3618], ["Si", 0.8333, 0.1667, 0.3618], ["C", 0.1667, 0.6667, 0.3486], ["C", 0.3333, 0.0, 0.3486], ["C", 0.1667, 0.1667, 0.3486], ["C", 0.3333, 0.5, 0.3486], ["C", 0.5, 0.8333, 0.3486], ["C", 0.5, 0.3333, 0.3486], ["C", 0.6667, 0.6667, 0.3486], ["C", 0.8333, 0.0, 0.3486], ["C", 0.6667, 0.1667, 0.3486], ["C", 0.8333, 0.5, 0.3486], ["C", 0.0, 0.8333, 0.3486], ["C", 0.0, 0.3333, 0.3486], ["H", 0.1667, 0.6667, 0.3263], ["H", 0.3333, 0.0, 0.3263], ["H", 0.1667, 0.1667, 0.3263], ["H", 0.3333, 0.5, 0.3263], ["H", 0.5, 0.8333, 0.3263], ["H", 0.5, 0.3333, 0.3263], ["H", 0.6667, 0.6667, 0.3263], ["H", 0.8333, 0.0, 0.3263], ["H", 0.6667, 0.1667, 0.3263], ["H", 0.8333, 0.5, 0.3263], ["H", 0.0, 0.8333, 0.3263], ["H", 0.0, 0.3333, 0.3263], ["Si", 0.0018, 0.5051, 0.9985], ["Si", 0.1666, 0.8351, 0.9969], ["Si", 0.0015, 0.9983, 0.9975], ["Si", 0.1688, 0.3349, 0.9994], ["Si", 0.3361, 0.6667, 0.9986], ["Si", 0.3335, 0.1654, 0.0095], ["Si", 0.5014, 0.5017, 0.0008], ["Si", 0.6617, 0.8288, 0.9998], ["Si", 0.5064, 0.0076, 1.0], ["Si", 0.6706, 0.3333, 0.9991], ["Si", 0.8312, 0.6694, 0.999], ["Si", 0.8354, 0.1711, 0.9989], ["C", 0.1708, 0.6703, 0.0116], ["C", 0.3342, 0.9987, 0.0134], ["C", 0.1663, 0.1666, 0.0135], ["C", 0.3347, 0.5011, 0.0131], ["C", 0.4988, 0.8352, 0.0127], ["C", 0.5027, 0.3344, 0.0127], ["C", 0.6648, 0.6662, 0.014], ["C", 0.8333, 0.0002, 0.011], ["C", 0.6715, 0.1708, 0.0138], ["C", 0.8329, 0.5014, 0.0125], ["C", 0.0016, 0.8345, 0.0123], ["C", 0.0021, 0.3356, 0.0124], ["Si", 0.1672, 0.6673, 0.0515], ["Si", 0.3327, 0.9979, 0.0532], ["Si", 0.1651, 0.1662, 0.0533], ["Si", 0.3333, 0.5011, 0.0524], ["Si", 0.4996, 0.8333, 0.0521], ["Si", 0.502, 0.3349, 0.0533], ["Si", 0.6665, 0.6671, 0.0527], ["Si", 0.8331, 0.9996, 0.0515], ["Si", 0.6686, 0.1677, 0.0526], ["Si", 0.8338, 0.5003, 0.0519], ["Si", 0.0001, 0.8331, 0.0516], ["Si", 0.0001, 0.3341, 0.0519], ["C", 0.1667, 0.5, 0.0656], ["C", 0.3333, 0.8333, 0.0656], ["C", 0.1667, 1.0, 0.0656], ["C", 0.3333, 0.3333, 0.0656], ["C", 0.5, 0.6667, 0.0656], ["C", 0.5, 0.1667, 0.0656], ["C", 0.6667, 0.5, 0.0656], ["C", 0.8333, 0.8333, 0.0656], ["C", 0.6667, 1.0, 0.0656], ["C", 0.8333, 0.3333, 0.0656], ["C", 0.0, 0.6667, 0.0656], ["C", 0.0, 0.1667, 0.0656], ["Si", 0.1667, 0.5, 0.1051], ["Si", 0.3333, 0.8333, 0.1051], ["Si", 0.1667, 1.0, 0.1051], ["Si", 0.3333, 0.3333, 0.1051], ["Si", 0.5, 0.6667, 0.1051], ["Si", 0.5, 0.1667, 0.1051], ["Si", 0.6667, 0.5, 0.1051], ["Si", 0.8333, 0.8333, 0.1051], ["Si", 0.6667, 1.0, 0.1051], ["Si", 0.8333, 0.3333, 0.1051], ["Si", 0.0, 0.6667, 0.1051], ["Si", 0.0, 0.1667, 0.1051], ["C", 0.1667, 0.6667, 0.1183], ["C", 0.3333, 0.0, 0.1183], ["C", 0.1667, 0.1667, 0.1183], ["C", 0.3333, 0.5, 0.1183], ["C", 0.5, 0.8333, 0.1183], ["C", 0.5, 0.3333, 0.1183], ["C", 0.6667, 0.6667, 0.1183], ["C", 0.8333, 0.0, 0.1183], ["C", 0.6667, 0.1667, 0.1183], ["C", 0.8333, 0.5, 0.1183], ["C", 0.0, 0.8333, 0.1183], ["C", 0.0, 0.3333, 0.1183], ["Si", 0.1667, 0.6667, 0.1577], ["Si", 0.3333, 0.0, 0.1577], ["Si", 0.1667, 0.1667, 0.1577], ["Si", 0.3333, 0.5, 0.1577], ["Si", 0.5, 0.8333, 0.1577], ["Si", 0.5, 0.3333, 0.1577], ["Si", 0.6667, 0.6667, 0.1577], ["Si", 0.8333, 0.0, 0.1577], ["Si", 0.6667, 0.1667, 0.1577], ["Si", 0.8333, 0.5, 0.1577], ["Si", 0.0, 0.8333, 0.1577], ["Si", 0.0, 0.3333, 0.1577], ["C", 1.0, 0.5, 0.1707], ["C", 0.1667, 0.8333, 0.1707], ["C", 0.0, 0.0, 0.1707], ["C", 0.1667, 0.3333, 0.1707], ["C", 0.3333, 0.6667, 0.1707], ["C", 0.3333, 0.1667, 0.1707], ["C", 0.5, 0.5, 0.1707], ["C", 0.6667, 0.8333, 0.1707], ["C", 0.5, 1.0, 0.1707], ["C", 0.6667, 0.3333, 0.1707], ["C", 0.8333, 0.6667, 0.1707], ["C", 0.8333, 0.1667, 0.1707], ["Si", 1.0, 0.5, 0.2102], ["Si", 0.1667, 0.8333, 0.2102], ["Si", 0.0, 0.0, 0.2102], ["Si", 0.1667, 0.3333, 0.2102], ["Si", 0.3333, 0.6667, 0.2102], ["Si", 0.3333, 0.1667, 0.2102], ["Si", 0.5, 0.5, 0.2102], ["Si", 0.6667, 0.8333, 0.2102], ["Si", 0.5, 1.0, 0.2102], ["Si", 0.6667, 0.3333, 0.2102], ["Si", 0.8333, 0.6667, 0.2102], ["Si", 0.8333, 0.1667, 0.2102], ["C", 0.1667, 0.6667, 0.2234], ["C", 0.3333, 0.0, 0.2234], ["C", 0.1667, 0.1667, 0.2234], ["C", 0.3333, 0.5, 0.2234], ["C", 0.5, 0.8333, 0.2234], ["C", 0.5, 0.3333, 0.2234], ["C", 0.6667, 0.6667, 0.2234], ["C", 0.8333, 0.0, 0.2234], ["C", 0.6667, 0.1667, 0.2234], ["C", 0.8333, 0.5, 0.2234], ["C", 0.0, 0.8333, 0.2234], ["C", 0.0, 0.3333, 0.2234], ["H", 0.1667, 0.6667, 0.2457], ["H", 0.3333, 0.0, 0.2457], ["H", 0.1667, 0.1667, 0.2457], ["H", 0.3333, 0.5, 0.2457], ["H", 0.5, 0.8333, 0.2457], ["H", 0.5, 0.3333, 0.2457], ["H", 0.6667, 0.6667, 0.2457], ["H", 0.8333, 0.0, 0.2457], ["H", 0.6667, 0.1667, 0.2457], ["H", 0.8333, 0.5, 0.2457], ["H", 0.0, 0.8333, 0.2457], ["H", 0.0, 0.3333, 0.2457], ["Ge", 0.7167, 0.2255, 0.9422], ["Ge", 0.3557, 0.5577, 0.8855], ["O", 0.6404, 0.3173, 0.605], ["O", 0.253, 0.4244, 0.8602], ["O", 0.6366, 0.8044, 0.9661], ["O", 0.1951, 0.7795, 0.7027], ["O", 0.6708, 0.0349, 0.777], ["O", 0.3044, 0.6608, 0.6048], ["Ge", 0.8293, 0.0333, 0.6283], ["O", 0.3687, 0.2412, 0.8551], ["O", 0.8362, 0.4244, 0.7681], ["Ba", 0.3096, 0.077, 0.7968], ["O", 0.2019, 0.2631, 0.8115], ["Ge", 0.6962, 0.7612, 0.7237], ["O", 0.4999, 0.47, 0.8182], ["O", 0.8621, 0.9231, 0.7313], ["Ba", 0.8635, 0.1728, 0.7232], ["O", 0.3939, 0.7654, 0.7936], ["O", 0.6784, 0.5257, 0.8915], ["O", 0.0645, 0.3753, 0.6912], ["O", 0.4997, 0.4941, 0.9663], ["O", 0.8524, 0.2623, 0.8163], ["Ge", 0.3446, 0.3707, 0.8363], ["Ge", 0.963, 0.9107, 0.7605], ["O", 0.2706, 0.6572, 0.8913], ["O", 0.7802, 0.3804, 0.6478], ["O", 0.5177, 0.0355, 0.9672], ["Ba", 0.5431, 0.4317, 0.6562], ["O", 0.1483, 0.8245, 0.6054], ["O", 0.5524, 0.9717, 0.6953], ["Ba", 0.9242, 0.6432, 0.927], ["O", 0.8265, 0.3658, 0.9183], ["O", 0.9916, 0.6581, 0.6563], ["O", 0.182, 0.8524, 0.9636], ["O", 0.7328, 0.6241, 0.7262], ["O", 0.602, 0.7502, 0.6933], ["O", 0.1222, 0.8975, 0.7526], ["O", 0.1765, 0.3258, 0.9662], ["Ge", 0.4962, 0.6334, 0.9469], ["Ge", 0.138, 0.2829, 0.6736], ["Ba", 0.9113, 0.9505, 0.8326], ["O", 0.8187, 0.629, 0.608], ["O", 0.1006, 0.5339, 0.8048], ["Ge", 0.1598, 0.1844, 0.6223], ["O", 0.6972, 0.8766, 0.6067], ["Ba", 0.38, 0.879, 0.9285], ["O", 0.4053, 0.9394, 0.7507], ["O", 0.0227, 0.309, 0.7667], ["O", 0.517, 0.6602, 0.8658], ["O", 0.2993, 0.4827, 0.7695], ["Ba", 0.6518, 0.5146, 0.776], ["Ge", 0.1744, 0.2822, 0.7752], ["O", 0.831, 0.1723, 0.6047], ["Ge", 0.6193, 0.8924, 0.6688], ["Ge", 0.242, 0.6019, 0.7805], ["O", 0.1789, 0.3371, 0.604], ["Ba", 0.8367, 0.9811, 0.9269], ["O", 0.3498, 0.6548, 0.9633], ["O", 0.3693, 0.4885, 0.9185], ["O", 0.2974, 0.4825, 0.6562], ["O", 0.7047, 0.0792, 0.649], ["Ge", 0.2262, 0.8308, 0.7365], ["O", 0.8525, 0.787, 0.7846], ["O", 0.3, 0.1591, 0.6062], ["Ba", 0.9103, 0.5358, 0.703], ["O", 0.0049, 0.5159, 0.9653], ["Ge", 0.6646, 0.677, 0.8867], ["O", 0.304, 0.2492, 0.7553], ["Ge", 0.6828, 0.0999, 0.813], ["O", 0.6022, 0.7332, 0.9176], ["O", 0.4218, 0.4075, 0.7043], ["O", 0.8324, 0.1834, 0.964], ["O", 0.6595, 0.3234, 0.9648], ["O", 0.3719, 0.1101, 0.709], ["Ba", 0.2524, 0.8961, 0.6501], ["O", 0.9976, 0.0261, 0.6062], ["O", 0.5603, 0.763, 0.7477], ["O", 0.8178, 0.6773, 0.9662], ["O", 0.4591, 0.77, 0.6503], ["O", 0.1818, 0.6547, 0.7507], ["Ge", 0.3135, 0.238, 0.7177], ["O", 0.1328, 0.0932, 0.8955], ["Ge", 0.24, 0.0689, 0.8712], ["Ge", 0.3839, 0.6062, 0.6295], ["O", 0.0419, 0.0806, 0.7765], ["O", 0.6402, 0.0901, 0.9167], ["O", 0.5124, 0.1643, 0.6579], ["O", 0.0093, 0.1772, 0.6457], ["O", 0.516, 0.0347, 0.6081], ["Ge", 0.6498, 0.195, 0.6304], ["O", 0.0203, 0.0167, 0.9644], ["O", 0.485, 0.5391, 0.6091], ["O", 0.6765, 0.9716, 0.8353], ["O", 0.2513, 0.2212, 0.6551], ["O", 0.5394, 0.1259, 0.8208], ["Ge", 0.5391, 0.1352, 0.6939], ["O", 0.3668, 0.0316, 0.8869], ["O", 0.7878, 0.9118, 0.6579], ["O", 0.8263, 0.8316, 0.8805], ["O", 0.1645, 0.9568, 0.8419], ["Ba", 0.2772, 0.1861, 0.9408], ["Ge", 0.9011, 0.5462, 0.6291], ["Ba", 0.3984, 0.8485, 0.8499], ["O", 0.6893, 0.2718, 0.7092], ["Ba", 0.6336, 0.2781, 0.8752], ["O", 0.1349, 0.1804, 0.7057], ["Ge", 0.9414, 0.3863, 0.7888], ["Ba", 0.0868, 0.4178, 0.9286], ["O", 0.992, 0.4947, 0.6052], ["Ge", 0.5157, 0.8767, 0.7664], ["Ba", 0.3217, 0.5986, 0.7062]]}, "structure_after_r2scan": {"lattice_angstrom": [[9.228, 5.328, 0.0], [-9.228, 5.328, 0.0], [0.0, 0.0, 47.908]], "sites_fractional": [["Si", 0.9988, 0.4995, 0.5711], ["Si", 0.163, 0.8331, 0.573], ["Si", 0.9967, 0.9999, 0.5703], ["Si", 0.1668, 0.334, 0.5702], ["Si", 0.3275, 0.6673, 0.5713], ["Si", 0.3284, 0.1651, 0.5718], ["Si", 0.4965, 0.5072, 0.5731], ["Si", 0.6719, 0.8407, 0.5732], ["Si", 0.5012, 0.0042, 0.5736], ["Si", 0.6606, 0.3288, 0.5714], ["Si", 0.8303, 0.6583, 0.5742], ["Si", 0.8323, 0.1692, 0.5705], ["C", 0.1638, 0.6676, 0.5584], ["C", 0.3333, 0.0008, 0.5597], ["C", 0.1641, 0.1654, 0.5578], ["C", 0.3319, 0.5028, 0.5585], ["C", 0.4998, 0.8348, 0.5606], ["C", 0.4961, 0.3371, 0.5602], ["C", 0.6675, 0.6689, 0.5609], ["C", 0.8334, 0.0032, 0.558], ["C", 0.6651, 0.1665, 0.5582], ["C", 0.8297, 0.4962, 0.5588], ["C", 0.9941, 0.8305, 0.5599], ["C", 0.0002, 0.334, 0.5585], ["Si", 0.1663, 0.6671, 0.5194], ["Si", 0.3336, 0.9999, 0.52], ["Si", 0.1661, 0.166, 0.5189], ["Si", 0.3335, 0.5007, 0.5193], ["Si", 0.5, 0.8339, 0.5202], ["Si", 0.4993, 0.3344, 0.52], ["Si", 0.6671, 0.667, 0.5204], ["Si", 0.8332, 0.0003, 0.5191], ["Si", 0.6662, 0.1664, 0.5192], ["Si", 0.8326, 0.4994, 0.5196], ["Si", 0.9984, 0.8322, 0.52], ["Si", 0.9999, 0.3334, 0.5192], ["C", 0.1667, 0.5, 0.5064], ["C", 0.3333, 0.8333, 0.5064], ["C", 0.1667, 1.0, 0.5064], ["C", 0.3333, 0.3333, 0.5064], ["C", 0.5, 0.6667, 0.5064], ["C", 0.5, 0.1667, 0.5064], ["C", 0.6667, 0.5, 0.5064], ["C", 0.8333, 0.8333, 0.5064], ["C", 0.6667, 1.0, 0.5064], ["C", 0.8333, 0.3333, 0.5064], ["C", 0.0, 0.6667, 0.5064], ["C", 0.0, 0.1667, 0.5064], ["Si", 0.1667, 0.5, 0.4669], ["Si", 0.3333, 0.8333, 0.4669], ["Si", 0.1667, 1.0, 0.4669], ["Si", 0.3333, 0.3333, 0.4669], ["Si", 0.5, 0.6667, 0.4669], ["Si", 0.5, 0.1667, 0.4669], ["Si", 0.6667, 0.5, 0.4669], ["Si", 0.8333, 0.8333, 0.4669], ["Si", 0.6667, 1.0, 0.4669], ["Si", 0.8333, 0.3333, 0.4669], ["Si", 0.0, 0.6667, 0.4669], ["Si", 0.0, 0.1667, 0.4669], ["C", 0.1667, 0.6667, 0.4537], ["C", 0.3333, 0.0, 0.4537], ["C", 0.1667, 0.1667, 0.4537], ["C", 0.3333, 0.5, 0.4537], ["C", 0.5, 0.8333, 0.4537], ["C", 0.5, 0.3333, 0.4537], ["C", 0.6667, 0.6667, 0.4537], ["C", 0.8333, 0.0, 0.4537], ["C", 0.6667, 0.1667, 0.4537], ["C", 0.8333, 0.5, 0.4537], ["C", 0.0, 0.8333, 0.4537], ["C", 0.0, 0.3333, 0.4537], ["Si", 0.1667, 0.6667, 0.4143], ["Si", 0.3333, 0.0, 0.4143], ["Si", 0.1667, 0.1667, 0.4143], ["Si", 0.3333, 0.5, 0.4143], ["Si", 0.5, 0.8333, 0.4143], ["Si", 0.5, 0.3333, 0.4143], ["Si", 0.6667, 0.6667, 0.4143], ["Si", 0.8333, 0.0, 0.4143], ["Si", 0.6667, 0.1667, 0.4143], ["Si", 0.8333, 0.5, 0.4143], ["Si", 0.0, 0.8333, 0.4143], ["Si", 0.0, 0.3333, 0.4143], ["C", 1.0, 0.5, 0.4013], ["C", 0.1667, 0.8333, 0.4013], ["C", 0.0, 0.0, 0.4013], ["C", 0.1667, 0.3333, 0.4013], ["C", 0.3333, 0.6667, 0.4013], ["C", 0.3333, 0.1667, 0.4013], ["C", 0.5, 0.5, 0.4013], ["C", 0.6667, 0.8333, 0.4013], ["C", 0.5, 1.0, 0.4013], ["C", 0.6667, 0.3333, 0.4013], ["C", 0.8333, 0.6667, 0.4013], ["C", 0.8333, 0.1667, 0.4013], ["Si", 1.0, 0.5, 0.3618], ["Si", 0.1667, 0.8333, 0.3618], ["Si", 0.0, 0.0, 0.3618], ["Si", 0.1667, 0.3333, 0.3618], ["Si", 0.3333, 0.6667, 0.3618], ["Si", 0.3333, 0.1667, 0.3618], ["Si", 0.5, 0.5, 0.3618], ["Si", 0.6667, 0.8333, 0.3618], ["Si", 0.5, 1.0, 0.3618], ["Si", 0.6667, 0.3333, 0.3618], ["Si", 0.8333, 0.6667, 0.3618], ["Si", 0.8333, 0.1667, 0.3618], ["C", 0.1667, 0.6667, 0.3486], ["C", 0.3333, 0.0, 0.3486], ["C", 0.1667, 0.1667, 0.3486], ["C", 0.3333, 0.5, 0.3486], ["C", 0.5, 0.8333, 0.3486], ["C", 0.5, 0.3333, 0.3486], ["C", 0.6667, 0.6667, 0.3486], ["C", 0.8333, 0.0, 0.3486], ["C", 0.6667, 0.1667, 0.3486], ["C", 0.8333, 0.5, 0.3486], ["C", 0.0, 0.8333, 0.3486], ["C", 0.0, 0.3333, 0.3486], ["H", 0.1667, 0.6667, 0.3263], ["H", 0.3333, 0.0, 0.3263], ["H", 0.1667, 0.1667, 0.3263], ["H", 0.3333, 0.5, 0.3263], ["H", 0.5, 0.8333, 0.3263], ["H", 0.5, 0.3333, 0.3263], ["H", 0.6667, 0.6667, 0.3263], ["H", 0.8333, 0.0, 0.3263], ["H", 0.6667, 0.1667, 0.3263], ["H", 0.8333, 0.5, 0.3263], ["H", 0.0, 0.8333, 0.3263], ["H", 0.0, 0.3333, 0.3263], ["Si", 0.0014, 0.5025, 0.9981], ["Si", 0.168, 0.8356, 0.9977], ["Si", 0.001, 0.9961, 0.9982], ["Si", 0.1697, 0.3317, 0.9995], ["Si", 0.3355, 0.6621, 0.9991], ["Si", 0.334, 0.1643, 0.0096], ["Si", 0.5016, 0.4972, 0.0018], ["Si", 0.6602, 0.8246, 0.9994], ["Si", 0.5055, 0.0051, 0.0001], ["Si", 0.6708, 0.3296, 0.999], ["Si", 0.8336, 0.6703, 0.9994], ["Si", 0.8346, 0.1642, 0.9995], ["C", 0.1701, 0.6677, 0.0114], ["C", 0.3358, 0.9984, 0.0136], ["C", 0.1663, 0.1642, 0.0137], ["C", 0.3348, 0.4979, 0.0136], ["C", 0.4983, 0.8332, 0.0124], ["C", 0.5038, 0.3313, 0.0133], ["C", 0.6652, 0.6641, 0.0141], ["C", 0.832, 0.9952, 0.0114], ["C", 0.6711, 0.1669, 0.0137], ["C", 0.8332, 0.5, 0.012], ["C", 0.0029, 0.8336, 0.0129], ["C", 0.0016, 0.3327, 0.0119], ["Si", 0.1669, 0.6667, 0.0515], ["Si", 0.3332, 0.9983, 0.0534], ["Si", 0.1653, 0.1657, 0.0534], ["Si", 0.3332, 0.5004, 0.0526], ["Si", 0.4996, 0.8332, 0.0521], ["Si", 0.502, 0.334, 0.0536], ["Si", 0.6665, 0.6669, 0.0527], ["Si", 0.8325, 0.9981, 0.0516], ["Si", 0.6684, 0.1671, 0.0526], ["Si", 0.8337, 0.4998, 0.0517], ["Si", 0.0002, 0.8329, 0.0519], ["Si", 0.0001, 0.3337, 0.0517], ["C", 0.1667, 0.5, 0.0656], ["C", 0.3333, 0.8333, 0.0656], ["C", 0.1667, 1.0, 0.0656], ["C", 0.3333, 0.3333, 0.0656], ["C", 0.5, 0.6667, 0.0656], ["C", 0.5, 0.1667, 0.0656], ["C", 0.6667, 0.5, 0.0656], ["C", 0.8333, 0.8333, 0.0656], ["C", 0.6667, 1.0, 0.0656], ["C", 0.8333, 0.3333, 0.0656], ["C", 0.0, 0.6667, 0.0656], ["C", 0.0, 0.1667, 0.0656], ["Si", 0.1667, 0.5, 0.1051], ["Si", 0.3333, 0.8333, 0.1051], ["Si", 0.1667, 1.0, 0.1051], ["Si", 0.3333, 0.3333, 0.1051], ["Si", 0.5, 0.6667, 0.1051], ["Si", 0.5, 0.1667, 0.1051], ["Si", 0.6667, 0.5, 0.1051], ["Si", 0.8333, 0.8333, 0.1051], ["Si", 0.6667, 1.0, 0.1051], ["Si", 0.8333, 0.3333, 0.1051], ["Si", 0.0, 0.6667, 0.1051], ["Si", 0.0, 0.1667, 0.1051], ["C", 0.1667, 0.6667, 0.1183], ["C", 0.3333, 0.0, 0.1183], ["C", 0.1667, 0.1667, 0.1183], ["C", 0.3333, 0.5, 0.1183], ["C", 0.5, 0.8333, 0.1183], ["C", 0.5, 0.3333, 0.1183], ["C", 0.6667, 0.6667, 0.1183], ["C", 0.8333, 0.0, 0.1183], ["C", 0.6667, 0.1667, 0.1183], ["C", 0.8333, 0.5, 0.1183], ["C", 0.0, 0.8333, 0.1183], ["C", 0.0, 0.3333, 0.1183], ["Si", 0.1667, 0.6667, 0.1577], ["Si", 0.3333, 0.0, 0.1577], ["Si", 0.1667, 0.1667, 0.1577], ["Si", 0.3333, 0.5, 0.1577], ["Si", 0.5, 0.8333, 0.1577], ["Si", 0.5, 0.3333, 0.1577], ["Si", 0.6667, 0.6667, 0.1577], ["Si", 0.8333, 0.0, 0.1577], ["Si", 0.6667, 0.1667, 0.1577], ["Si", 0.8333, 0.5, 0.1577], ["Si", 0.0, 0.8333, 0.1577], ["Si", 0.0, 0.3333, 0.1577], ["C", 1.0, 0.5, 0.1707], ["C", 0.1667, 0.8333, 0.1707], ["C", 0.0, 0.0, 0.1707], ["C", 0.1667, 0.3333, 0.1707], ["C", 0.3333, 0.6667, 0.1707], ["C", 0.3333, 0.1667, 0.1707], ["C", 0.5, 0.5, 0.1707], ["C", 0.6667, 0.8333, 0.1707], ["C", 0.5, 1.0, 0.1707], ["C", 0.6667, 0.3333, 0.1707], ["C", 0.8333, 0.6667, 0.1707], ["C", 0.8333, 0.1667, 0.1707], ["Si", 1.0, 0.5, 0.2102], ["Si", 0.1667, 0.8333, 0.2102], ["Si", 0.0, 0.0, 0.2102], ["Si", 0.1667, 0.3333, 0.2102], ["Si", 0.3333, 0.6667, 0.2102], ["Si", 0.3333, 0.1667, 0.2102], ["Si", 0.5, 0.5, 0.2102], ["Si", 0.6667, 0.8333, 0.2102], ["Si", 0.5, 1.0, 0.2102], ["Si", 0.6667, 0.3333, 0.2102], ["Si", 0.8333, 0.6667, 0.2102], ["Si", 0.8333, 0.1667, 0.2102], ["C", 0.1667, 0.6667, 0.2234], ["C", 0.3333, 0.0, 0.2234], ["C", 0.1667, 0.1667, 0.2234], ["C", 0.3333, 0.5, 0.2234], ["C", 0.5, 0.8333, 0.2234], ["C", 0.5, 0.3333, 0.2234], ["C", 0.6667, 0.6667, 0.2234], ["C", 0.8333, 0.0, 0.2234], ["C", 0.6667, 0.1667, 0.2234], ["C", 0.8333, 0.5, 0.2234], ["C", 0.0, 0.8333, 0.2234], ["C", 0.0, 0.3333, 0.2234], ["H", 0.1667, 0.6667, 0.2457], ["H", 0.3333, 0.0, 0.2457], ["H", 0.1667, 0.1667, 0.2457], ["H", 0.3333, 0.5, 0.2457], ["H", 0.5, 0.8333, 0.2457], ["H", 0.5, 0.3333, 0.2457], ["H", 0.6667, 0.6667, 0.2457], ["H", 0.8333, 0.0, 0.2457], ["H", 0.6667, 0.1667, 0.2457], ["H", 0.8333, 0.5, 0.2457], ["H", 0.0, 0.8333, 0.2457], ["H", 0.0, 0.3333, 0.2457], ["Ge", 0.684, 0.1684, 0.9443], ["Ge", 0.3362, 0.5239, 0.8861], ["O", 0.6403, 0.3058, 0.6053], ["O", 0.2594, 0.3797, 0.862], ["O", 0.6285, 0.7951, 0.9656], ["O", 0.2076, 0.7447, 0.7029], ["O", 0.6832, 0.9953, 0.7784], ["O", 0.3104, 0.6567, 0.6058], ["Ge", 0.8339, 0.0214, 0.628], ["O", 0.3677, 0.1918, 0.8528], ["O", 0.8489, 0.385, 0.7686], ["Ba", 0.3096, 0.034, 0.7979], ["O", 0.222, 0.2348, 0.8113], ["Ge", 0.7073, 0.7288, 0.7244], ["O", 0.5181, 0.4499, 0.8218], ["O", 0.8737, 0.8885, 0.733], ["Ba", 0.8619, 0.1363, 0.7255], ["O", 0.407, 0.7271, 0.7945], ["O", 0.6212, 0.453, 0.8885], ["O", 0.0739, 0.3436, 0.6946], ["O", 0.5004, 0.4821, 0.9674], ["O", 0.8636, 0.2268, 0.817], ["Ge", 0.3578, 0.3371, 0.8374], ["Ge", 0.9742, 0.8723, 0.7615], ["O", 0.2396, 0.6137, 0.8889], ["O", 0.7854, 0.3659, 0.6473], ["O", 0.5148, 0.0311, 0.9663], ["Ba", 0.5336, 0.3978, 0.6522], ["O", 0.1509, 0.8261, 0.6058], ["O", 0.5631, 0.9471, 0.6956], ["Ba", 0.8418, 0.5601, 0.9289], ["O", 0.7926, 0.3046, 0.9187], ["O", 0.9942, 0.643, 0.6563], ["O", 0.1916, 0.8655, 0.9648], ["O", 0.7352, 0.5864, 0.7278], ["O", 0.623, 0.7318, 0.6937], ["O", 0.1315, 0.8562, 0.7533], ["O", 0.1798, 0.3192, 0.9665], ["Ge", 0.4914, 0.6157, 0.9478], ["Ge", 0.1334, 0.2441, 0.6755], ["Ba", 0.9042, 0.8967, 0.8336], ["O", 0.8188, 0.6207, 0.6083], ["O", 0.1158, 0.4958, 0.8048], ["Ge", 0.1617, 0.178, 0.6218], ["O", 0.7009, 0.8678, 0.6067], ["Ba", 0.3497, 0.8399, 0.9295], ["O", 0.4158, 0.9044, 0.7519], ["O", 0.0326, 0.266, 0.7677], ["O", 0.5037, 0.644, 0.8694], ["O", 0.3118, 0.4441, 0.7694], ["Ba", 0.661, 0.4729, 0.7772], ["Ge", 0.1871, 0.2441, 0.7753], ["O", 0.8242, 0.1647, 0.6054], ["Ge", 0.6312, 0.8719, 0.669], ["Ge", 0.2577, 0.5646, 0.7806], ["O", 0.1796, 0.3323, 0.6043], ["Ba", 0.8314, 0.9403, 0.9269], ["O", 0.3477, 0.6434, 0.964], ["O", 0.3558, 0.4768, 0.9205], ["O", 0.3018, 0.4616, 0.6552], ["O", 0.707, 0.0589, 0.6489], ["Ge", 0.2384, 0.7947, 0.7368], ["O", 0.8635, 0.7452, 0.7853], ["O", 0.306, 0.1615, 0.6059], ["Ba", 0.9174, 0.5033, 0.7008], ["O", 0.0039, 0.5113, 0.9646], ["Ge", 0.6437, 0.6234, 0.8858], ["O", 0.3112, 0.209, 0.7546], ["Ge", 0.6925, 0.0656, 0.8139], ["O", 0.6235, 0.6805, 0.9205], ["O", 0.4183, 0.3685, 0.7027], ["O", 0.8241, 0.1597, 0.9647], ["O", 0.6632, 0.3125, 0.9646], ["O", 0.3813, 0.0767, 0.7089], ["Ba", 0.2624, 0.8714, 0.6496], ["O", 0.9977, 0.0233, 0.6059], ["O", 0.5698, 0.7286, 0.7481], ["O", 0.827, 0.6885, 0.9668], ["O", 0.4684, 0.7453, 0.6519], ["O", 0.1991, 0.6207, 0.7511], ["Ge", 0.3169, 0.1997, 0.7169], ["O", 0.1305, 0.0538, 0.8946], ["Ge", 0.2353, 0.0264, 0.8705], ["Ge", 0.3848, 0.588, 0.629], ["O", 0.0578, 0.0397, 0.7786], ["O", 0.6215, 0.0297, 0.9183], ["O", 0.5212, 0.143, 0.6578], ["O", 0.0104, 0.1685, 0.6459], ["O", 0.5174, 0.0231, 0.6078], ["Ge", 0.6597, 0.1788, 0.6288], ["O", 0.0186, 0.0155, 0.9649], ["O", 0.4883, 0.5289, 0.6084], ["O", 0.684, 0.943, 0.8379], ["O", 0.2456, 0.1932, 0.6552], ["O", 0.5472, 0.0911, 0.8196], ["Ge", 0.5504, 0.1108, 0.6931], ["O", 0.3622, 0.9875, 0.8856], ["O", 0.8019, 0.9005, 0.6576], ["O", 0.8155, 0.7627, 0.879], ["O", 0.1574, 0.9104, 0.8417], ["Ba", 0.2668, 0.1616, 0.9416], ["Ge", 0.901, 0.5358, 0.6286], ["Ba", 0.3973, 0.8117, 0.8501], ["O", 0.6993, 0.2417, 0.7098], ["Ba", 0.6222, 0.2203, 0.8753], ["O", 0.1346, 0.1353, 0.7061], ["Ge", 0.9552, 0.3487, 0.7894], ["Ba", 0.0619, 0.3834, 0.9301], ["O", 0.9956, 0.4895, 0.605], ["Ge", 0.5259, 0.841, 0.7673], ["Ba", 0.3385, 0.5716, 0.705]]}, "definitions": "The barrier for holes is the channel's valence edge less the insulator's, and that for electrons is the insulator's conduction edge less the channel's. By our own rule, the glass's valence edge passes over one filled level for every 20 anions, which in oxides usually puts it 0.2 to 0.7 eV under the highest, and with nitrogen can put it further. Its conduction edge passes over up to as many empty levels that are spread over fewer than ten atoms.", "run_times": ["r²SCAN and HSE06 on the channel's crystal (8 atoms): 8 s on 16 vCPUs (Intel Xeon).", "melt, quench and vibrations of the glass with PET-MAD, 6 runs (104 atoms): 1,744 to 1,913 s each on 4 vCPUs (AMD EPYC).", "r²SCAN relaxation of the glass in the DFT code, 6 runs (104 atoms): 133 to 1,072 s each on 16 vCPUs (AMD EPYC, Intel Xeon).", "levels of the glass in the DFT code, once with HSE06 and twice with dielectric-dependent PBE0, 6 runs (104 atoms): 379 to 655 s each on 16 vCPUs (AMD EPYC, Intel Xeon).", "melt and quench of the insulator on the channel with PET-MAD, 10 runs (279 atoms): 696 to 2,069 s each on 16 vCPUs (AMD EPYC, Intel Xeon).", "r²SCAN relaxation of the stack in the DFT code, 10 runs (375 atoms): 301 to 569 s each on 16 vCPUs (AMD EPYC, Intel Xeon)."]}